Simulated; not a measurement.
{"formula": "Zn0.25Fe0.75V2O4", "space_group": "I4_1/a", "property": "random alloy", "of": {"alloy": "Zn1-xFexV2O4", "x": 0.75}, "method": {"name": "r²SCAN+U (U = 2.5 eV on Fe and 1 eV on V) on a special quasirandom cell of 112 atoms, at 0 K and without the entropy of mixing; the gap is HSE06's without spin–orbit coupling, from that cell's highest filled level to its lowest empty one", "program": "The DFT code, and icet 4.0 for the arrangement", "known_error": "In our tests on 44 magnetic insulators of 3d metals, HSE06 missed the measured gap, mostly an edge of absorption, by 0.7 eV on average, and was usually too wide."}, "notes": ["The gap is that of one small arrangement, whose outermost levels may lie on a few atoms, so it can differ in a larger cell.", "In our tests two codes' mixing energies differed by up to 1.3 meV per atom, which here would be 0.05 eV in the interaction parameter.", "r²SCAN+U can choose the wrong magnetic order for an end member, or give one to a crystal that really has none.", "The cell holds only 4 Zn atoms, so it is a rough stand-in for a random alloy.", "The distances are means over each shared site's 4 nearest atoms.", "The formation energy is relative to Fe's fitted energy, hcp Zn, V's fitted energy and O₂'s fitted energy."], "values": {"band_gap_eV": 2.27, "mixing_energy_meV_per_atom": 2.1, "interaction_parameter_eV_per_shared_site": 0.078, "formation_energy_eV_per_atom": -2.269, "net_spin_moment_μB_per_atom": 0.14, "mean_sizes_of_spin_moments_in_atomic_spheres_μB": {"Fe": 3.32, "V": 1.53}, "density_g_per_cm3": 4.92, "volume_Å3_per_atom": 10.81, "volume_above_vegards_law_percent": 0.1, "mean_nearest_neighbour_distances_Å": {"Zn–O": 1.98, "Fe–O": 2.01}}, "structure": {"origin_choice": 2, "cell": {"a": 6.079, "c": 8.187}, "sites": [[{"Zn": 0.25, "Fe": 0.75}, "4a", 0, 0.25, 0.125], ["V", "8d", 0, 0, 0.5], ["O", "16f", 0.0075, 0.0274, 0.7441]], "relaxed_in": "r²SCAN+U", "starting_structure": "one between the relaxed ZnV2O4 and FeV2O4, both begun in the structure of ZnV2O4, which is a measured one from the Crystallography Open Database"}, "ground_state": {"method": "r²SCAN+U", "program": "dft", "energy_above_hull_meV_per_atom": 2}, "notes_on_the_results": {"notes": ["The cell's spins were started in the ferrimagnetic order that was found for FeV2O4, with its ions' orbitals filled as in the end members. Another cell, which was started in ZnV2O4's order, gave a mixing energy of 3.6 meV per atom, at x = 0.75. No other start was tried, so a lower state may exist, and a real alloy's spins may be disordered. The mixing energy is taken from each end member's own lowest state, which for ZnV2O4 is antiferromagnetic.", "Of its spins, 12 of the 12 on Fe ended against the net moment, and none had turned over.", "The structure is the supercell's average, in ZnV2O4's symmetry, and the atoms lie up to 0.04 Å from its sites. A learned potential took the relaxation's first steps, and DFT finished it."]}, "run_times": {"this_property": ["r²SCAN+U single point (14 atoms, 4×4×4 k-mesh, spin-polarised): 6 s on 4 vCPUs (AMD EPYC 9R45).", "r²SCAN+U search for the lowest filling of the orbitals, 5 runs (spin-polarised, light settings): from 15 s to 11 min (both of those: 28 atoms, 8 k-points) on 4 vCPUs, summing to 16 min.", "r²SCAN+U single point, 15 runs: from 5 s (14 atoms, 4×4×4 k-mesh, light settings) to 64 s (14 atoms, 4×4×4 k-mesh, spin-polarised) on 4 vCPUs, summing to 6.3 min.", "r²SCAN+U single point (28 atoms, 32 k-points, spin-polarised, light settings): 12 s on 16 vCPUs (AMD EPYC).", "r²SCAN+U relaxation, 3 runs (14 atoms, 5×5×5 k-mesh, spin-polarised): from 17 s (3 steps) to 49 s (10 steps) on 4 vCPUs (Intel Xeon), summing to 1.8 min.", "r²SCAN+U relaxation, 2 runs (spin-polarised, 2 steps): 4 s (14 atoms, 288 k-points) and 4 s (28 atoms, 150 k-points) on one H100 GPU.", "r²SCAN+U relaxation (28 atoms, 36 k-points, spin-polarised, 9 steps): 30 s on 16 vCPUs (Intel Xeon).", "r²SCAN+U single point with band energies, 3 runs (28 atoms, 150 k-points, spin-polarised): from 41 s (bands at 10 k-points) to 87 s (bands at 54 k-points) on 4 vCPUs (AMD EPYC 9R45), summing to 2.9 min.", "The learned potential PET-OMat, first guess at the structure, which DFT may not use (28 atoms): 11 s on 4 vCPUs (AMD EPYC).", "r²SCAN+U single point, 9 runs (28 atoms): from 18 s (3×3×3 k-mesh, spin-polarised, light settings) to 56 s (36 k-points, spin-polarised) on 4 vCPUs (AMD EPYC), summing to 4.8 min.", "r²SCAN+U single point, 38 runs (spin-polarised): from 15 s (14 atoms, 288 k-points) to 14 min (112 atoms, 48 k-points) on 16 vCPUs (AMD EPYC), summing to 43 min.", "r²SCAN+U relaxation, 6 runs (spin-polarised): from 41 s (28 atoms, 36 k-points, 8 steps) to 8.0 min (112 atoms, 12 k-points, 6 steps) on 16 vCPUs (AMD EPYC), summing to 19 min.", "r²SCAN+U single point with band energies, 6 runs (spin-polarised): from 15 s (14 atoms, 288 k-points, bands at 40 k-points) to 22 min (112 atoms, 48 k-points, bands at 53 k-points) on 16 vCPUs (AMD EPYC), summing to 55 min.", "The learned potential PET-OMat, relaxations of the shaken end members, with the choice of their supercell (112 atoms): 58 s on 4 vCPUs (Intel Xeon).", "icet and the learned potential PET-OMat, search for a special quasirandom structure, and its relaxation to start DFT from (112 atoms): 38 s on 4 vCPUs (Intel Xeon).", "HSE06 single point with band energies (112 atoms, 4 k-points, bands at 3 k-points, spin-polarised): 10 min on 32 vCPUs (AMD EPYC).", "Together these used 39 vCPU-hours and 8 s of an H100.", "Its runs, timed or not, include those on its pure end members."]}}